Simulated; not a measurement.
{"formula": "MgPd15Sb4", "space_group": "P4/mmm", "property": "plasma frequency and Fermi velocity", "method": {"name": "r²SCAN", "program": "The DFT code and BoltzTraP2 26.3.1", "known_error": "In our tests on 28 metals, its plasma frequencies missed the measured ones by 13% in the median and were mostly too high, most of all in the magnets Fe and FeSn, at 1.7 and 2.6 times the measured."}, "notes": ["BoltzTraP2 interpolated the bands from 1143 irreducible k-points. The sums over the Fermi surface are at 300 K, without spin–orbit coupling. The plasma frequency is Drude's, unscreened. All electrons are taken to have one mean free path λ, which isn't calculated. Correlations that make electrons heavier are left out."], "values": {"plasma_frequency_eV": 2.87, "rms_fermi_velocity_1e5_m_per_s": 3.54, "resistivity_times_mean_free_path_1e-16_ohm_m2": 23.3, "lowest_plasma_frequency_eV": 2.2, "highest_plasma_frequency_eV": 3.16, "resistivity_times_mean_free_path_along_best_axis_1e-16_ohm_m2": 19.2, "resistivity_times_mean_free_path_along_worst_axis_1e-16_ohm_m2": 40.5}, "structure": {"cell": {"a": 4.015, "c": 19.908}, "sites": [["Mg", "1a", 0, 0, 0], ["Pd", "1c", 0.5, 0.5, 0], ["Pd", "2e", 0, 0.5, 0.5], ["Pd", "2h", 0.5, 0.5, 0.2013], ["Pd", "2h", 0.5, 0.5, 0.4002], ["Pd", "4i", 0, 0.5, 0.0981], ["Pd", "4i", 0, 0.5, 0.2993], ["Sb", "2g", 0, 0, 0.1911], ["Sb", "2g", 0, 0, 0.3975]], "relaxed_in": "r²SCAN", "starting_structure": "a calculated one from the Alexandria database"}, "ground_state": {"method": "r²SCAN", "program": "dft", "energy_above_hull_meV_per_atom": 35, "magnetic_order": "none"}, "notes_on_the_results": {"notes": ["The plasma frequency is 3.16 eV in the ab plane and 2.20 along c, with a root mean square of 2.87. On their own k-mesh, these sums have 0.40 states per eV and atom at the Fermi level.", "The resistivity times λ is 19.2 × 10⁻¹⁶ Ω m² in the ab plane and 40.5 along c, with a harmonic mean of 23.3."]}, "run_times": {"this_property": ["r²SCAN single point with band energies, 11 runs (20 atoms, 144 k-points): from 11 s (bands at 40 k-points) to 66 s (bands at 320 k-points) on 16 vCPUs, summing to 7.0 min.", "BoltzTraP2, band interpolation and Boltzmann transport, 5 runs (20 atoms, 12 bands): from 3 s (40 irreducible k-points) to 9 s (1,143 irreducible k-points) on 4 vCPUs (AMD EPYC), summing to 22 s.", "Together these used 1.9 vCPU-hours."]}}